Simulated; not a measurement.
{"formula": "TlPbTeI", "space_group": "R3m", "property": "orbital make-up of the electronic states", "method": {"name": "r²SCAN+rVV10, with Löwdin's projections of the states", "program": "our DFT code", "known_error": "In our tests on 61 crystals, our DFT code and VASP agreed within 0.05 eV on a centre and 1 point on a share nine times in ten, but another choice of orbitals often changes a share by 10 to 60% of itself, and typically moves a centre by 0.1 eV, or by 0.3 for an early metal's d and 0.7 for a metal's p."}, "notes": ["Our DFT code projects the states on free atoms' orbitals, made orthogonal by Löwdin's method, and our own script averages over energy, so counts and shares are approximate.", "A shell's centre is the mean energy of the middle 80% of its filled states, over all its element's atoms, and its marks are the means around their 10% and 90% points. Its count includes its share of the bonds, so a formally empty shell has one too.", "Energies are from the valence-band top, and states are counted down to −17 eV. A shell may have gaps between its marks, so its centre is a mean and needn't be a level. Weight in a distant band can pull a mark far out, and the centre too.", "The shares of the highest filled and the lowest empty state are means over any states that are degenerate with them. Those within 0.3 eV can differ, since a flatter band nearby can outweigh that state.", "The rest of the states lies in shells that aren't named, such as most elements' outer s, or in no orbital, as between the atoms.", "These states are calculated without spin–orbit coupling, which would split I 5p, Pb 6p, Te 5p and Tl 6p, and could mix or swap the make-up of the band edges.", "The remaining notes are on the crystal's structure and ground state.", "The ground state's two gaps alone don't show whether spin–orbit coupling has inverted the bands.", "Without spin–orbit coupling, the gap in r²SCAN+rVV10 of a compound of Pb, Bi or Po can be far wider than the real one, as it is in PbTe and Bi₂Te₃.", "With spin–orbit coupling a gap in r²SCAN+rVV10 is usually too narrow, unless the bands are inverted, so it needn't be nearer the real one than the gap without."], "values": {"filled_shells": {"Tl 6s": {"electrons_per_atom": 1.9, "centre_eV": -5.13, "lower_mark_eV": -6.0, "upper_mark_eV": -1.4}, "Tl 6p": {"electrons_per_atom": 1.0, "centre_eV": null, "lower_mark_eV": null, "upper_mark_eV": -1.3}, "Pb 6s": {"electrons_per_atom": 2.0, "centre_eV": -7.73, "lower_mark_eV": -9.9, "upper_mark_eV": -2.4}, "Pb 6p": {"electrons_per_atom": 1.7, "centre_eV": null, "lower_mark_eV": null, "upper_mark_eV": -1.3}, "Te 5s": {"electrons_per_atom": 1.7, "centre_eV": -10.78, "lower_mark_eV": -11.7, "upper_mark_eV": -7.7}, "Te 5p": {"electrons_per_atom": 4.4, "centre_eV": -2.04, "lower_mark_eV": -5.3, "upper_mark_eV": -0.9}, "I 5p": {"electrons_per_atom": 5.2, "centre_eV": -2.65, "lower_mark_eV": -4.2, "upper_mark_eV": -1.4}}, "shares_within_0.3_eV_of_the_valence_band_top_percent": {"Te 5p": 60, "Tl 6s": 13, "Pb 6s": 10, "I 5p": 8, "Tl 6p": 4, "Pb 6p": 4, "the rest": 2}, "shares_within_0.3_eV_of_the_conduction_band_bottom_percent": {"Tl 6p": 42, "Pb 6p": 33, "Te 5s": 9, "I 5p": 3, "Te 5p": 3, "Tl 6s": 1, "the rest": 9}, "shares_of_the_highest_filled_state_percent": {"Te 5p": 59, "Tl 6s": 15, "Pb 6s": 11, "I 5p": 9, "Tl 6p": 3, "the rest": 2}, "shares_of_the_lowest_empty_state_percent": {"Tl 6p": 39, "Pb 6p": 31, "Te 5s": 10, "I 5p": 4, "Te 5p": 3, "Tl 6s": 1, "Pb 6s": 1, "the rest": 10}}, "structure": {"cell": {"a": 4.586, "c": 25.068}, "sites": [["Tl", "3a", 0, 0, 0], ["Pb", "3a", 0, 0, 0.1818], ["Te", "3a", 0, 0, 0.582], ["I", "3a", 0, 0, 0.7614]], "relaxed_in": "r²SCAN+rVV10", "starting_structure": "a calculated one from the Alexandria database"}, "ground_state": {"method": "r²SCAN+rVV10", "program": "our DFT code", "energy_above_hull_meV_per_atom": 51, "magnetic_order": "none"}, "notes_on_the_results": {"notes": ["Part of Tl 6p lies far down, among the s bands, which pull its lower mark down to −11.9 eV, and can pull its centre too, which comes out at −4.04 eV, so neither is given as a value.", "Part of Pb 6p lies far down, among the s bands, which pull its lower mark down to −10.2 eV, and can pull its centre too, which comes out at −3.40 eV, so neither is given as a value."]}, "run_times": {"this_property": ["Our DFT code, r²SCAN+rVV10 single point with density of states (4 atoms, 7×7×7 k-mesh, 14×14×14 k-mesh for the density of states): 25 s on 16 vCPUs (Intel Xeon)."]}}